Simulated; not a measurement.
{"formula": "Ba3S4I2", "space_group": "C2/c", "property": "Bader charges", "method": {"name": "r²SCAN+rVV10, with Bader's analysis of the density", "program": "our DFT code", "known_error": "In our tests on over 100 crystals, our DFT code's and VASP's mean charges of an element differed by 0.01 e in the median, and by about 0.3 e at most, in perchlorates, where our DFT code's match a calculation with all the electrons."}, "notes": ["A Bader charge is not an oxidation state: in a salt it's usually smaller, and in an alloy it also counts how the atoms share the space.", "Our own script averages the atoms' charges, and gives any maximum of the density on a bond between two like atoms of a non-metal or metalloid to those atoms.", "The values leave out spin–orbit coupling.", "The remaining notes are on the crystal's structure and ground state.", "The gap in r²SCAN+rVV10 is typically 20 to 30% too narrow, by our tests."], "values": {"mean_charges_e": {"Ba": 1.49, "S": -0.75, "I": -0.74}, "mean_basin_volumes_Å3": {"Ba": 27.1, "S": 28.9, "I": 49.9}}, "structure": {"cell": {"a": 14.568, "b": 10.126, "c": 8.216, "beta": 101.91}, "sites": [["Ba", "4e", 0, 0.1776, 0.25], ["Ba", "8f", 0.1725, 0.4114, 0.7408], ["S", "8f", 0.0335, 0.4078, 0.9959], ["S", "8f", 0.2014, 0.2901, 0.4001], ["I", "8f", 0.1328, 0.0983, 0.9239]], "relaxed_in": "r²SCAN+rVV10", "starting_structure": "a calculated one from the Open Quantum Materials Database"}, "ground_state": {"method": "r²SCAN+rVV10", "program": "our DFT code", "energy_above_hull_meV_per_atom": 0, "magnetic_order": "none"}, "run_times": {"this_property": ["Our DFT code, r²SCAN+rVV10 single point with Bader charges (18 atoms, 72 k-points): 18 s on 16 vCPUs (AMD EPYC)."]}}